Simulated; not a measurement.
{"formula": "Ag5Zn", "space_group": "P-62m", "property": "Bader charges", "method": {"name": "r²SCAN, with Bader's analysis of the density", "program": "our DFT code", "known_error": "In our tests on over 100 crystals, our DFT code's and VASP's mean charges of an element differed by 0.01 e in the median, and by about 0.3 e at most, in perchlorates, where our DFT code's match a calculation with all the electrons."}, "notes": ["A Bader charge is not an oxidation state: in a salt it's usually smaller, and in an alloy it also counts how the atoms share the space.", "Our own script averages the atoms' charges, and gives any maximum of the density on a bond between two like atoms of a non-metal or metalloid to those atoms.", "Electrons between the atoms, as in an electride, count as an atom's unless the density has a maximum there."], "structure": {"cell": {"a": 4.984, "c": 4.672}, "sites": [["Ag", "2c", "1/3", "2/3", 0], ["Ag", "3g", 0.3266, 0, 0.5], ["Zn", "1a", 0, 0, 0]], "relaxed_in": "r²SCAN", "starting_structure": "a calculated one, made by putting other elements into a structure from the Materials Project or the Crystallography Open Database and relaxing it with the learned potential PET-OMat"}, "values": {"mean_charges_e": {"Ag": -0.06, "Zn": 0.32}, "mean_basin_volumes_Å3": {"Ag": 17.3, "Zn": 13.9}}, "ground_state": {"method": "r²SCAN", "program": "our DFT code", "energy_above_hull_meV_per_atom": 13, "magnetic_order": "none"}, "run_times": {"this_property": ["Our DFT code, r²SCAN single point with Bader charges (6 atoms, 1,100 k-points): 24 s on 4 vCPUs (AMD EPYC)."]}}